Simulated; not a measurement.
{"formula": "LaMg2In3", "space_group": "P6_3/mmc", "property": "optical response and colour of a metal", "method": {"name": "r²SCAN", "program": "dft", "known_error": "In our tests on 21 metals, its reflectance near 633 nm missed the measured one by 4 percentage points in the median, but by 19 to 28 in copper, TiN and AuAl₂, and in an earlier test by 38 in VN."}, "notes": ["The spectrum is that of independent particles, without local fields or spin–orbit coupling. The free electrons' damping isn't calculated, but taken as 0.1 eV. The transitions between bands are smeared by 0.1 eV, and their lifetimes, which would smooth peaks and dips, are left out.", "A reflectance is a flat surface's at normal incidence, and the colour is that of its mirror reflection in daylight. They and ε are means over polarisations. The film is free-standing and has that mean ε, and the sunlight is AM1.5G. The sphere is far smaller than the wavelength, and a value for a range is a mean over photon energy.", "r²SCAN misplaces the f levels of La, so the transitions from or to them are unreliable.", "The lowest plasmon is taken as the first energy at which ε₁ rises through zero with an ε₂ under 2, or under 5 if that zero is sharp. The strongest peak of energy loss can lie far higher. Over 8 eV ε₁ often grazes zero, so the plasmon can be many eV wide, and another zero could have counted. Its energy hasn't been tested against measurement."], "values": {"unscreened_plasma_energy_of_free_electrons_eV": 4.3, "least_unscreened_plasma_energy_over_polarisations_eV": 3.86, "polarisation_of_plasmon_and_onset": "along c", "lowest_plasmon_eV": 11.31, "interband_onset_eV": null, "reflectance_percent": {"450 nm": 63, "550 nm": 67, "633 nm": 71, "650 nm": 71}, "permittivity_at_633_nm": {"ε1": -17, "ε2": 26}, "interband_ε2": {"0.5 eV": 88, "0.75 eV": 64, "1 eV": 44, "1.25 eV": 30, "1.5 eV": 39, "2 eV": 24, "3 eV": 12, "5 eV": 4.0}, "plasmonic_quality_−ε1/ε2_at_633_nm": 0.64, "colour_CIELAB": {"L*": 86, "a*": 1, "b*": 4, "C*": 4}, "sunlight_absorbed_by_an_opaque_piece_percent": 31, "daylight_through_a_10_nm_film_percent": 20, "width_of_hyperbolic_range_eV": 0.0, "absorption_of_a_small_sphere_in_water_um2_per_um3": {"400 to 700 nm": 14, "700 to 1350 nm": 3.7}, "mean_interband_ε2_from_800_to_2500_nm": 50}, "structure": {"cell": {"a": 5.008, "c": 14.277}, "sites": [["La", "2b", 0, 0, 0.25], ["Mg", "4f", "1/3", "2/3", 0.0934], ["In", "2a", 0, 0, 0], ["In", "4f", "1/3", "2/3", 0.6324]], "relaxed_in": "r²SCAN", "starting_structure": "a calculated one from the Alexandria database"}, "ground_state": {"method": "r²SCAN", "program": "dft", "energy_above_hull_meV_per_atom": 58, "magnetic_order": "none"}, "notes_on_the_results": {"notes": ["The free electrons' plasma energy is 4.30 eV (3.9 across c and 5.1 along c). The plasmon is given for light polarised along c, where the crystal conducts best. With the transitions between bands, the lowest plasmon lies at 11.31 eV, where that polarisation's ε₁ rises through zero and ε₂, with the free electrons' part, is 0.21.", "For light polarised along c, the ε₂ of the transitions between bands is already over 1 at 0.3 eV, the lowest energy that is looked at, so no onset is given. A clear window, in which it stays under 1 just above the plasmon, is looked for only where the plasmon lies under 5 eV.", "At 633 nm, depending on the polarisation, it reflects 73% across c and 67% along c, a contrast of 6 points.", "The absorption of a small sphere of it in water has no strong, clear peak between 0.5 and 5 eV, but rises to 87 μm² per μm³ by 5 eV. The sphere's plasmon needs ε₁ near −3.5 and a small ε₂.", "From 1.24 eV to 1.48 eV, ε₁ is negative for one polarisation and positive for another. But to count as hyperbolic it has to be larger in size than ε₂ in both, and no such range is 0.05 eV wide. Within that stretch it comes nearest at 1.36 eV, where ε is 5.8 + 40i across c and −15 + 26i along c."]}, "run_times": {"this_property": ["r²SCAN single point with independent-particle optics (12 atoms, 243 k-points, 182 bands, k·p interpolation between the k-points): 1.9 min on 4 vCPUs (AMD EPYC)."]}}